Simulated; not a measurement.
{"formula": "MgPo(BO3)2", "space_group": "R-3", "property": "electric field gradients and quadrupole couplings", "method": {"name": "r²SCAN", "program": "dft", "known_error": "In our tests on 74 crystals, 83 quadrupole couplings of various elements lay typically 10% from the measured ones, and within 25% four times in five, though small ones can be far off."}, "notes": ["The gradients are for atoms at rest. Vzz is the tensor's principal value of largest size. A coupling is the size of eQVzz/h, for the isotope's tabulated quadrupole moment Q (Stone, IAEA, INDC(NDS)-0833, 2021).", "Spin–orbit coupling is left out, which can move the gradients at and beside Po. In our tests it moved some heavy elements' by next to nothing, and Bi's in Bi₂Se₃ by over half.", "We haven't compared a gradient at Po with measurement, so the known error doesn't cover it.", "The remaining notes are on the crystal's structure and ground state.", "Nearly all the compounds of Po from which the hull is built are copies of like elements' compounds, so a missing competing phase is likelier than usual.", "Without spin–orbit coupling, the gap in r²SCAN of a compound of Pb, Bi or Po can be far wider than the real one, as it is in PbTe and Bi₂Te₃.", "With spin–orbit coupling a gap in r²SCAN is usually too narrow, so it needn't be nearer the real one than the gap without."], "structure": {"cell": {"a": 4.854, "c": 15.577}, "sites": [["Mg", "3a", 0, 0, 0], ["B", "6c", 0, 0, 0.2538], ["Po", "3b", 0, 0, 0.5], ["O", "18f", 0.0209, 0.2936, 0.7471]], "relaxed_in": "r²SCAN", "starting_structure": "a guess, made by putting other elements into another crystal's structure, with its cell estimated from like compounds, by learned potentials and a fit to DFT's volumes"}, "values": {"sites": {"Mg": {"Vzz_1e21_V_per_m2": -0.41, "asymmetry": 0.0, "isotope": "25Mg", "quadrupole_coupling_size_MHz": 1.96, "highest_NQR_line_MHz": 0.587}, "B": {"Vzz_1e21_V_per_m2": 2.72, "asymmetry": 0.0, "Vzz_axis": "along c", "isotope": "11B", "quadrupole_coupling_size_MHz": 2.67, "highest_NQR_line_MHz": 1.33}, "Po": {"Vzz_1e21_V_per_m2": -6.8, "asymmetry": 0.0}, "O": {"Vzz_1e21_V_per_m2": -7.03, "asymmetry": 0.7, "isotope": "17O", "quadrupole_coupling_size_MHz": 4.35, "highest_NQR_line_MHz": 1.21}}}, "ground_state": {"method": "r²SCAN", "program": "dft", "energy_above_hull_meV_per_atom": 4, "magnetic_order": "none"}, "notes_on_the_results": {"notes": ["By Löwdin's projections, B's p orbital along the axis of Vzz holds 0.53 electrons, and the two across it 0.64 each on average. These counts move charge from anions to cations, so they compare only between sites with like neighbours, and to about 0.03 electron. In our tests an imbalance of under 0.2 electron followed the gradient poorly."]}, "run_times": {"this_property": ["r²SCAN single point with electric field gradients (10 atoms, 432 k-points): 15 s on 4 vCPUs (Intel Xeon).", "r²SCAN single point (10 atoms, 432 k-points): 22 s on 4 vCPUs (Intel Xeon).", "Together these used 2.5 vCPU-minutes."]}}